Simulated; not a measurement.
{"formula": "Ba2MgSe3", "space_group": "Pnma", "property": "lattice thermal conductivity", "of": {"temperature_K": 600}, "method": {"name": "the phonons' Boltzmann equation with three-phonon, four-phonon and isotope scattering, and wave-like tunnelling between branches, on forces from r²SCAN+rVV10", "program": "The DFT code, phono3py 4.13 and FourPhonon 1.3, with our own scripts for the force constants", "known_error": "In our test of r²SCAN near 300 K on 44 crystals that are bonded in three dimensions, it lay typically 13% above single crystals' measured values and 50% above polycrystals', and one in ten was off by a factor of 2."}, "notes": ["The crystal is taken as perfectly ordered, and any mixing of its elements on one kind of site, as in a solid solution, would usually lower the conductivity, and greatly if their masses differ widely.", "The conductivity is a mean over directions, for the perfect lattice as it is at 0 K, whether or not that survives to this temperature.", "The force constants were fitted to the forces in 58 randomly displaced supercells, with Born charges found by perturbation theory with r²SCAN.", "The strongest bonds set the cubic forces' share, which says little of a loosely held atom.", "The carriers' medians are weighted by the heat that each mode carries, and that of the free path needn't be the product of the other two. These medians follow whichever modes still carry the heat, so more scattering can raise them.", "Branches are counted from the lowest at each wavevector.", "The phonons' mesh has 273 wavevectors, and a listed mode's share of the heat is that of all its equivalent wavevectors together. The modes nearest Γ also stand for the longer waves that the mesh misses, so their shares, and those of the lowest frequencies, depend on the mesh.", "Tunnelling between branches is in the conductivity, and is left out of the shares of the heat and of the medians.", "An element's sites are numbered in the order in which the structure lists them.", "Wavevectors q are in the reciprocal axes of the conventional cell.", "The remaining notes are on the crystal's structure and ground state.", "The gap in r²SCAN+rVV10 is typically 20 to 30% too narrow, by our tests."], "values": {"conductivity_W_per_m_K": 0.94, "conductivity_by_axis_W_per_m_K": {"a": 0.86, "b": 1.3, "c": 0.7}, "isotopically_pure_conductivity_W_per_m_K": 0.95, "conductivity_in_100_nm_grains_W_per_m_K": 0.82, "conductivity_by_axis_within_one_100_nm_grain_W_per_m_K": {"a": 0.75, "b": 1.1, "c": 0.59}, "frequency_below_which_heat_is_carried_in_100_nm_grains_cm-1": {"50%": 44, "90%": 102}, "percent_of_heat_by_the_lowest_three_branches_in_100_nm_grains": 45, "lattice_thermal_diffusivity_mm2_per_s": 0.7, "isochoric_heat_capacity_MJ_per_m3_K": 1.34, "heat_carriers": {"median_free_path_nm": 10, "median_speed_km_per_s": 1.8, "median_lifetime_ps": 5.5, "percent_of_heat_capacity_that_carries_half_the_heat": 1.3}, "frequency_below_which_heat_is_carried_cm-1": {"50%": 38, "90%": 94}, "percent_of_heat_by_frequency_cm-1": {"0 to 20": 16, "20 to 40": 37, "40 to 60": 21, "60 to 80": 12, "80 to 100": 6, "100 to 120": 4, "over 120": 4}, "percent_of_heat_by_branch": {"1": 19, "2": 16, "3": 15, "4": 5, "5": 11, "6": 3, "7 to 72": 30}, "modes_that_carry_the_most_heat": [{"branch": 3, "at": "q = (0, 1/13, 0)", "equivalent_wavevectors": 2, "frequency_cm-1": 22, "speed_km_per_s": 3.8, "lifetime_ps": 24, "percent_of_heat": 3.5}, {"branch": 5, "at": "q = (1/7, 1/13, 1/3)", "equivalent_wavevectors": 8, "frequency_cm-1": 38, "speed_km_per_s": 3.5, "lifetime_ps": 6.8, "percent_of_heat": 2.6}, {"branch": 3, "at": "q = (0, 0, 1/3)", "equivalent_wavevectors": 2, "frequency_cm-1": 23, "speed_km_per_s": 3.6, "lifetime_ps": 14, "percent_of_heat": 2.1}, {"branch": 3, "at": "q = (1/7, 0, 0)", "equivalent_wavevectors": 2, "frequency_cm-1": 18, "speed_km_per_s": 3.5, "lifetime_ps": 19, "percent_of_heat": 2.0}, {"branch": 5, "at": "q = (1/7, 0, 1/3)", "equivalent_wavevectors": 4, "frequency_cm-1": 30, "speed_km_per_s": 3.5, "lifetime_ps": 8.9, "percent_of_heat": 2.0}, {"branch": 5, "at": "q = (0, 1/13, 1/3)", "equivalent_wavevectors": 4, "frequency_cm-1": 32, "speed_km_per_s": 3.6, "lifetime_ps": 8.1, "percent_of_heat": 2.0}, {"branch": 3, "at": "q = (1/7, 1/13, 0)", "equivalent_wavevectors": 4, "frequency_cm-1": 31, "speed_km_per_s": 3.8, "lifetime_ps": 7.8, "percent_of_heat": 1.9}, {"branch": 1, "at": "q = (1/7, 1/13, 0)", "equivalent_wavevectors": 4, "frequency_cm-1": 15, "speed_km_per_s": 1.9, "lifetime_ps": 29, "percent_of_heat": 1.8}], "heat_capacity_weighted_anharmonic_linewidth_percent_of_frequency": 3.1, "that_linewidth_without_four_phonon_scattering_percent": 1.9, "cubic_forces_at_classical_thermal_displacements_percent_of_harmonic": 28, "four_phonon_percent_of_heat_carrying_phonons_scattering": 13, "tunnelling_percent_of_conductivity": 18}, "structure": {"cell": {"a": 9.201, "b": 4.477, "c": 17.824}, "sites": [["Ba", "4c", 0.08, 0.25, 0.2137], ["Ba", "4c", 0.2363, 0.25, 0.9563], ["Mg", "4c", 0.1247, 0.25, 0.6319], ["Se", "4c", 0.0066, 0.25, 0.4018], ["Se", "4c", 0.1822, 0.25, 0.7728], ["Se", "4c", 0.3762, 0.25, 0.5723]], "relaxed_in": "r²SCAN+rVV10", "starting_structure": "a calculated one from the Alexandria database"}, "ground_state": {"method": "r²SCAN+rVV10", "program": "dft", "energy_above_hull_meV_per_atom": 0, "magnetic_order": "none"}, "notes_on_the_results": {"notes": ["The conductivity would be 17% higher without four-phonon scattering, and 1% lower in the relaxation-time approximation.", "Our own correction for the longest sound waves, which phono3py's mesh samples poorly, gives 10% of the conductivity.", "The grains' walls are taken to scatter every phonon. The conductivity in grains includes 0.17 W/(m K) of tunnelling, which was calculated again with the walls' scattering added to the modes' widths. The values by axis within one grain include tunnelling.", "Tunnelling isn't calculated again for the mean values without four-phonon scattering and with one isotope of each element, but is held at 0.17 W/(m K).", "By the fitted force constants, the lowest optical mode at Γ is 33 cm⁻¹, moving the atoms mostly along a, with 59% of its kinetic energy on Ba (47% on Ba1 and 12% on Ba2) and 38% on Se (27% on Se2); and the lowest mode of the waves that double the cell, at q = (0, 0, 1/2), is 20 cm⁻¹, moving the atoms mostly along a, with 53% of its kinetic energy on Ba (29% on Ba1 and 25% on Ba2) and 43% on Se (17% on Se2 and 14% on Se1). Under 40 cm⁻¹ the fit can be off by tens of cm⁻¹, and can hide a weak instability. A mode can be low because its atoms are heavy, so these shares needn't show which atom is held most loosely.", "A separate calculation of its harmonic spectrum, by frozen waves, found no imaginary mode at its own wavevectors."]}, "run_times": {"this_property": ["Drawing of randomly displaced supercells: 2 s on 4 vCPUs (Intel Xeon).", "r²SCAN+rVV10 single point, 62 runs: from 16 s (96 atoms, 2 k-points) to 2.1 min (120 atoms, 6 k-points) on 16 vCPUs, summing to 40 min.", "r²SCAN DFPT permittivity and Born charges with their ground state (24 atoms, 30 k-points, further k-points of its own for the field's response): 92 s on 16 vCPUs (Intel Xeon).", "phono3py and FourPhonon, phonon Boltzmann transport with three-phonon scattering and randomly sampled four-phonon processes, after a fit of force constants to given forces (24 atoms, 273 three-phonon q-points): 4.8 min on 16 vCPUs (AMD EPYC).", "Together these used 12 vCPU-hours."]}}